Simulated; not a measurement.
{"series": "CCHCHCCHCO*, on the clean faces of conductors", "what_changes": "the face", "about": "These values are gathered from the members' own records, and the series may have further members that aren't given here. A pair of members is compared in the methods that have both. The methods disagree on it if two put it in opposite orders, each by more than any stated margin, and it's otherwise too close to tell if one is within that margin. Signs are counted likewise. A percentage is null where the mean size is within the margin. Agreement between methods doesn't show that they're right.", "quantities": [{"quantity": "the energy of 6 CH4(g) + H2O(g) → CCHCHCCHCO* + 11.5 H2(g), in eV", "methods_and_checks": ["Plane-wave PAW DFT. rev-vdW-DF2 made the structures and vibrations, from starts that learned potentials proposed, and r²SCAN+rVV10, optB88-vdW and RPBE are single points on those structures. optB88-vdW is close kin to rev-vdW-DF2, so their agreement shows little, and RPBE has no dispersion, so it binds large fragments too weakly. A star marks what is adsorbed. Each fragment is alone in its cell on a clean face, where a film that grows is crowded and rough. Energies are electronic, with no zero-point energy unless they say so. Against 9 binding energies of H, O and small molecules on Ru, Rh and Ir, derived from measurements, the mean absolute error was 0.33 eV (29% of the mean size) in rev-vdW-DF2, 0.49 (43%) in r²SCAN+rVV10, 0.33 (29%) in optB88-vdW and 0.29 (25%) in RPBE. In rev-vdW-DF2, all of them were too strong. RPBE's error is mostly that of NH₃ and two alkanes, which it binds too weakly or not at all. In rev-vdW-DF2, 7 differences between them of over 0.2 eV (0.61 on average) were 25% off, and 100% had the right sign. So rev-vdW-DF2 missed our pass mark (0.2 eV and 25%, with differences under 50% off and 85% right in sign). Trends between faces are barely tested. No measured case had a halogen, a precursor or a large ligand, or was on Mo or a compound."], "members": [{"member": "Ir(111)", "rev-vdW-DF2": 6.12, "r²SCAN+rVV10": 6.76, "optB88-vdW": 6.3, "RPBE": 8.42}, {"member": "Rh(211)", "rev-vdW-DF2": 5.74, "r²SCAN+rVV10": 6.34, "optB88-vdW": 5.89, "RPBE": 8.44}], "agreement": {"margin": 0.05, "all methods but RPBE": {"on_each_member's_sign": {"agree": 2, "disagree": 0}, "on_each_pair's_order": {"agree": 1, "disagree": 0}}, "all methods": {"on_each_member's_sign": {"agree": 2, "disagree": 0}, "on_each_pair's_order": {"agree": 0, "disagree": 0, "too_close_to_tell": 1}}, "r²SCAN+rVV10 against rev-vdW-DF2": {"on_each_member's_sign": {"agree": 2, "disagree": 0}, "on_each_pair's_order": {"agree": 1, "disagree": 0}, "mean_difference": 0.62, "mean_absolute_difference_as_percent_of_the_mean_size": 10.5, "mean_absolute_difference_in_changes_between_members_as_percent_of_their_mean_size": 10.5}, "optB88-vdW against rev-vdW-DF2": {"on_each_member's_sign": {"agree": 2, "disagree": 0}, "on_each_pair's_order": {"agree": 1, "disagree": 0}, "mean_difference": 0.165, "mean_absolute_difference_as_percent_of_the_mean_size": 2.8, "mean_absolute_difference_in_changes_between_members_as_percent_of_their_mean_size": 7.9}, "RPBE against rev-vdW-DF2": {"on_each_member's_sign": {"agree": 2, "disagree": 0}, "on_each_pair's_order": {"agree": 0, "disagree": 0, "too_close_to_tell": 1}, "mean_difference": 2.5, "mean_absolute_difference_as_percent_of_the_mean_size": 42.2, "mean_absolute_difference_in_changes_between_members_as_percent_of_their_mean_size": 105.3}}}]}